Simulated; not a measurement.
{"formula": "Ba2SrPd2", "space_group": "P4/mbm", "property": "orbital make-up of the electronic states", "method": {"name": "r²SCAN, with Löwdin's projections of the states", "program": "our DFT code", "known_error": "In our tests on 61 crystals, our DFT code and VASP agreed within 0.05 eV on a centre and 1 point on a share nine times in ten, but another choice of orbitals often changes a share by 10 to 60% of itself, and typically moves a centre by 0.1 eV, or by 0.3 for an early metal's d and 0.7 for a metal's p."}, "notes": ["Our DFT code projects the states on free atoms' orbitals, made orthogonal by Löwdin's method, and our own script averages over energy, so counts and shares are approximate.", "A shell's centre is the mean energy of the middle 80% of its filled states, over all its element's atoms, and its marks are the means around their 10% and 90% points. Its count includes its share of the bonds, so a formally empty shell has one too.", "Energies are from the Fermi level, and states are counted down to −12 eV, or −17 for Ba 5p. A shell may have gaps between its marks, so its centre is a mean and needn't be a level. Weight in a distant band can pull a mark far out, and the centre too.", "Densities of states are of both spins, and are converged to about 5%, except beside narrow peaks and in dips. Those at the Fermi level are averaged over about 0.1 eV, so beside a steep edge they take in its tail.", "The rest of the states lies in shells that aren't named, such as most elements' outer s, or in no orbital, as between the atoms. Most metals' empty p shells aren't projected on, so their neighbours' counts and shares take in part of that weight.", "The empty d shells of Ba and Sr are projected on for the shares, and not for the counts.", "The d shells of Ba and Sr are wide enough to take in part of the neighbours' states, so their weight at the Fermi level can be too high.", "These states are calculated without spin–orbit coupling, which would split Ba 5p."], "values": {"filled_shells": {"Ba 5p": {"electrons_per_atom": 6.0, "centre_eV": -13.95, "lower_mark_eV": -14.2, "upper_mark_eV": -13.7}, "Pd 4d": {"electrons_per_atom": 9.7, "centre_eV": -2.46, "lower_mark_eV": -2.9, "upper_mark_eV": -1.9}}, "states_at_the_fermi_level_per_eV_per_atom": 0.29, "mean_states_per_eV_per_atom_in_ranges_from_the_fermi_level": {"−1.5 to 0 eV": 0.51, "−0.3 to 0 eV": 0.39, "0 to 0.3 eV": 0.35, "0 to 1.5 eV": 0.85}, "shares_at_the_fermi_level_percent": {"Ba 5d": 48, "Sr 4d": 16, "Pd 4d": 7, "the rest": 29}, "states_at_the_fermi_level_per_eV_per_atom_of_its_element": {"Ba 5d": 0.35, "Sr 4d": 0.24, "Pd 4d": 0.054}}, "structure": {"cell": {"a": 8.427, "c": 4.679}, "sites": [["Ba", "4g", 0.1611, 0.6611, 0], ["Sr", "2b", 0, 0, 0.5], ["Pd", "4h", 0.3772, 0.8772, 0.5]], "relaxed_in": "r²SCAN", "starting_structure": "a calculated one from the Open Quantum Materials Database"}, "ground_state": {"method": "r²SCAN", "program": "our DFT code", "energy_above_hull_meV_per_atom": 43, "magnetic_order": "none"}, "notes_on_the_results": {"notes": ["Within 1.5 eV of the Fermi level the density of states, per eV and atom and averaged over about 0.1 eV, is highest (1.61) at the upper end of that range. Within 1.5 eV of the Fermi level it is lowest (0.15) at the lower end of that range."]}, "run_times": {"this_property": ["Our DFT code, r²SCAN single point with density of states, 2 runs (10 atoms, 200 k-points, 896-point k-mesh for the density of states): 24 to 26 s each on 16 vCPUs (AMD EPYC).", "Of these, the runs added for the analysis of the shells (methods run: r²SCAN) used 6.4 vCPU-minutes.", "Of these, the runs added for the analysis of the Fermi level (methods run: r²SCAN) used 6.9 vCPU-minutes.", "A calculation may also rest on runs that weren't added for it."]}}